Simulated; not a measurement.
{"property": "migration barrier of a dopant or an impurity", "host": "Cu", "host_structure": "fcc", "guest": "H", "defect": "interstitial H", "definition": "The highest point of the lowest path that was found on which the guest can travel without end in at least one direction, counted from the defect's lowest form (a form is a relaxed local minimum). As for diffusion in equilibrium, the path needn't pass through that form, though a guest that starts there has to get out of it first. The guest may take a host atom's site while that atom stays beside it (within 3.3 Å for the lowest form, unless the path has a lower one, and about 4.7 Å on the way). It leaves out the energy to form the defect, and any trapping at others.", "method": "Plane-wave PAW DFT in our DFT code, on the host's r²SCAN lattice, with the supercell fixed and all atoms free. Forms were relaxed from many starts and joined by climbing-image elastic bands, in r²SCAN at 420 eV, in 108 sites with 2×2×2 k-points. In all it took 19 relaxations and 13 bands in r²SCAN. r²SCAN's barrier is from single points on the deciding structures, at 520 eV with 4×4×4 k-points. It has no spin polarisation. There is no zero-point, thermal, spin–orbit or added dispersion term.", "known_errors": "r²SCAN missed 13 measured barriers of H, C, N and O in elemental metals by 0.18 eV on average (at worst 0.60 too high). No compound was checked. The search can miss a lower form or path. A second one, with other random starts and twice the effort, moved 3 of 97 barriers by over 0.1 eV. VASP, on the same structures, came within 0.02 eV of 18 r²SCAN barriers of closed-shell defects in hosts with a gap, on average, and 0.11 at worst.", "migration_barrier_eV": {"r2SCAN": 0.35}, "r2SCAN_barrier_is_for_travel": "in all three dimensions", "directions": {"about": "These are r²SCAN's as relaxed, and those by extent count from form A. Directions and planes are in the conventional cell, and stand for their equivalents, which together may span more dimensions than one path does. All but the lowest had a lighter search, and so are upper bounds.", "r2SCAN_barriers_by_extent_of_travel_eV": {"in all three dimensions": 0.39}}, "path": {"about": "Structures and energies here are r²SCAN's as relaxed, before the final single points, and energies count from form A. A letter stands for all of a form's copies by symmetry, and a hop may be taken either way. Up to five of the lowest forms are listed, with those on the path. Other atoms than those named may lie well off their sites.", "forms": {"A": {"r2SCAN_energy_eV": 0.0, "is": "H between the sites. Nearest to the guest are 6 Cu at 1.83 Å."}, "B": {"r2SCAN_energy_eV": 0.25, "is": "H between the sites. Nearest to the guest are 4 Cu at 1.64 Å."}}, "hops": [{"hop": 1, "between": ["A", "B"], "largest_moves": "H by 1.5 Å", "r2SCAN_energies_along_it_eV": [0.0, 0.13, 0.39, 0.35, 0.25], "is_the_highest": true}], "a_sequence_of_hops_that_repeats": [1, 1], "at_the_highest_saddle": "Nearest to the guest are 3 Cu at 1.59 Å."}, "r2SCAN_as_relaxed_by_sites_in_the_supercell_eV": {"108": 0.39}, "structures": {"about": "The cells are the host's r²SCAN ones. The atoms are those within 4.5 Å of the guest, in Å from it, as r²SCAN relaxed them. The saddle needn't lie beside the lowest form.", "space_group": "Fm-3m (225)", "conventional_cell_ang": [[3.577, 0.0, 0.0], [0.0, 3.577, 0.0], [0.0, 0.0, 3.577]], "supercell_ang": [[0.0, 0.0, 10.73], [10.73, 0.0, 0.0], [0.0, 10.73, 0.0]], "lowest_form": ["H 0.00 0.00 0.00", "Cu 1.83 0.00 0.00", "Cu 0.00 0.00 1.83", "Cu -1.83 0.00 0.00", "Cu 0.00 0.00 -1.83", "Cu 0.00 1.83 0.00", "Cu 0.00 -1.83 0.00", "Cu 1.79 1.80 -1.80", "Cu -1.80 1.79 -1.80", "Cu 1.79 -1.80 -1.80", "Cu -1.80 -1.80 -1.80", "Cu 1.80 -1.80 1.80", "Cu -1.81 1.80 1.79", "Cu 1.80 1.80 1.80", "Cu -1.80 -1.80 1.80", "Cu 3.57 0.00 -1.80", "Cu 1.79 0.00 3.58", "Cu 3.57 -1.80 -0.01", "Cu 3.58 0.00 1.79", "Cu 3.57 1.79 0.00", "Cu -0.01 -1.79 3.57", "Cu -1.80 0.00 3.57", "Cu -0.01 1.80 3.58", "Cu 0.00 -3.58 1.79", "Cu 1.79 -3.58 0.00", "Cu 1.79 0.00 -3.58", "Cu -0.01 3.58 1.79", "Cu -0.01 3.58 -1.80", "Cu 1.79 3.58 0.00", "Cu -1.80 0.00 -3.58", "Cu -3.58 0.00 1.79", "Cu 0.00 1.79 -3.58", "Cu -1.80 3.58 -0.01", "Cu -3.58 0.00 -1.80", "Cu -3.58 1.79 -0.01", "Cu -0.01 -1.79 -3.58", "Cu -1.80 -3.58 0.00", "Cu -3.58 -1.79 -0.01", "Cu 0.00 -3.58 -1.80"], "highest_saddle": ["H 0.00 0.00 0.00", "Cu -0.61 1.33 -0.61", "Cu -0.61 -0.62 1.33", "Cu 1.33 -0.61 -0.61", "Cu 1.22 1.21 1.22", "Cu -2.36 -0.56 -0.56", "Cu -0.56 -0.56 -2.36", "Cu -0.56 -2.37 -0.56", "Cu -2.36 1.24 1.24", "Cu 1.24 1.24 -2.36", "Cu 1.24 -2.36 1.24", "Cu -0.56 3.03 1.24", "Cu -0.56 1.24 3.03", "Cu 1.24 3.03 -0.57", "Cu 3.03 1.24 -0.57", "Cu 1.24 -0.57 3.03", "Cu 3.03 -0.57 1.24", "Cu -2.37 1.23 -2.37", "Cu -2.37 -2.37 1.23", "Cu 1.24 -2.37 -2.37", "Cu -2.37 3.04 -0.56", "Cu -2.37 -0.56 3.04", "Cu -0.56 3.04 -2.37", "Cu -0.56 -2.37 3.04", "Cu 3.04 -0.56 -2.37", "Cu 3.04 -2.37 -0.56", "Cu -2.35 -2.35 -2.35", "Cu -4.13 1.23 -0.56", "Cu -4.14 -0.56 1.23", "Cu -0.56 1.23 -4.14", "Cu 1.23 -0.56 -4.14", "Cu -0.56 -4.14 1.23", "Cu 1.23 -4.14 -0.56", "Cu 1.23 3.01 3.01", "Cu 3.01 3.01 1.22", "Cu 3.01 1.22 3.01"]}, "warnings_in_any_run_including_those_set_aside": {"cutoff_below_recommended": "The cutoff of 420 eV is below the recommended 500 eV.", "neb_end_point": "The first end point is at least 0.250 eV higher than another geometry on the same side of the energy maximum, so the barrier from this end point is underestimated."}, "run_times": ["a stretch of the search, which is many r²SCAN relaxations and elastic bands, in our DFT code, 3 runs (109 atoms): 2,455 to 6,920 s each on 16 vCPUs (AMD EPYC).", "r²SCAN single point, at the higher cutoff and on the finer mesh, in our DFT code, 3 runs (109 atoms): 349 to 468 s each on 16 vCPUs (AMD EPYC)."]}